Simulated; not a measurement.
{"formula": "CaNi4Ga2", "space_group": "P4_2/mnm", "property": "relaxed structure and formation energy", "method": {"name": "r²SCAN", "program": "dft", "known_error": "On alloys and other crystals with few anions or none in our tests, it missed measured formation enthalpies by 0.05 eV per atom and volumes by 1.5% on average. Its competing phases and elements may have used any of our builds. Put on one zero, their energies agreed within 0.13 meV per atom in nine of ten, but about one magnetic run in fifty ended in another state."}, "notes": ["A learned potential took the relaxation's first steps, and DFT finished it. No distortion of lower symmetry was looked for, except any that an order of spins or orbitals brings, so the crystal may be unstable against one.", "The hull is built from a list of measured and predicted phases of these elements, in the same method. Most of those were relaxed by a learned potential and then loosely by DFT, which in a few left the potential's cell as it was.", "In our tests the cohesive energies of 22 transition metals missed by 0.4 eV per atom on average, and a compound carries its elements' errors in proportion.", "The states at the Fermi level are averaged over about 0.1 eV.", "The formation energy is relative to fcc Ca, ferromagnetic fcc Ni and α-Ga.", "Our list of phases has no other structure of this formula, so none was compared."], "structure": {"cell": {"a": 7.215, "c": 3.772}, "sites": [["Ca", "2a", 0, 0, 0], ["Ni", "8i", 0.1441, 0.5884, 0], ["Ga", "4f", 0.2766, 0.2766, 0]], "relaxed_in": "r²SCAN", "before_relaxation": {"source": "a calculated one from the Alexandria database", "space_group": "P4_2/mnm", "cell": {"a": 7.276, "c": 3.834}, "sites": [["Ca", "2a", 0, 0, 0], ["Ni", "8i", 0.1441, 0.5895, 0], ["Ga", "4f", 0.2774, 0.2774, 0]]}}, "values": {"formation_energy_eV_per_atom": -0.343, "energy_above_hull_meV_per_atom": 54, "cohesive_energy_eV_per_atom": 4.11, "band_gap_eV": 0.0, "states_at_fermi_level_per_eV_per_atom": 0.58, "unenhanced_sommerfeld_coefficient_mJ_per_K2_per_mol_of_atoms": 1.36, "density_g_per_cm3": 7.01, "volume_Å3_per_atom": 14.03, "magnetic_order": "none", "dimensions_of_bonding": 3, "is_polar": false, "nearest_neighbours_Å": {"Ni–Ga": 2.39, "Ca–Ga": 2.82}, "neighbours": {"Ca": "6 Ga (2 at 2.82 and 4 at 2.96 Å) and 12 Ni (4 at 3.15 and 8 at 3.25 Å)", "Ni": "3 Ga (2 at 2.39 and 1 at 2.44 Å), 6 Ni (1 at 2.44, 4 at 2.56 and 1 at 2.73 Å) and 3 Ca (1 at 3.15 and 2 at 3.25 Å) [1 more Ga at 3.19 Å]", "Ga": "6 Ni (4 at 2.39 and 2 at 2.44 Å) and 3 Ca (1 at 2.82 and 2 at 2.96 Å)"}, "shortest_distances_of_other_pairs_Å": {"Ca–Ca": 3.77, "Ga–Ga": 3.77}, "lowest_mixture_of_other_formulas": [{"formula": "CaNi3Ga2", "space_group": "P6/mmm", "share_of_atoms": 0.643, "formation_energy_eV_per_atom": -0.461, "structure_is_from": "OQMD"}, {"formula": "CaNi4Ga", "space_group": "Cmmm", "share_of_atoms": 0.214, "formation_energy_eV_per_atom": -0.284, "structure_is_by_analogy": true}, {"formula": "Ni3Ga", "space_group": "Pm-3m", "share_of_atoms": 0.143, "formation_energy_eV_per_atom": -0.278, "structure_is_from": "the Materials Project"}], "energy_above_that_mixture_meV_per_atom": 54}, "notes_on_the_results": {"notes": ["The relaxed crystal is itself among the listed phases, one from Alexandria.", "No lower state came from starting with parallel or opposed spins."]}, "run_times": {"relaxation_and_ground_state": ["The learned potential PET-OMat, first guess at the structure, which DFT may not use (14 atoms): 9 s on 4 vCPUs (Intel Xeon).", "r²SCAN single point, 13 runs: from 15 s (14 atoms, 160 k-points, light settings) to 84 s (28 atoms, 96 k-points, spin-polarised, light settings) on 4 vCPUs, summing to 7.4 min.", "r²SCAN relaxation (14 atoms, 180 k-points, 6 steps): 16 s on 4 vCPUs (Intel Xeon 6975P-C).", "r²SCAN single point with band energies (14 atoms, 216 k-points, bands at 138 k-points): 71 s on 4 vCPUs (Intel Xeon Platinum 8488C).", "Together these used 36 vCPU-minutes."]}}